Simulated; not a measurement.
{"formula": "YBiO2Se", "space_group": "P2_1/m", "property": "relaxed structure and formation energy", "method": {"name": "r²SCAN", "program": "dft", "known_error": "On oxides and halides in our tests, it missed measured formation enthalpies by 0.07 eV per atom and volumes by 1% on average. Its competing phases and elements may have used any of our builds. Put on one zero, their energies agreed within 0.13 meV per atom in nine of ten, but about one magnetic run in fifty ended in another state."}, "notes": ["A learned potential took the relaxation's first steps, and DFT finished it. No distortion of lower symmetry was looked for, except any that an order of spins or orbitals brings, so the crystal may be unstable against one.", "The values with spin–orbit coupling rest on a further run, with no atom moved. All the others leave it out. In our tests on four compounds of Pb, formation energies lay 0.12 eV per atom below measured enthalpies on average without the coupling, and 0.03 below with it.", "The hull is built from a list of measured and predicted phases of these elements, in the same method. Most of those were relaxed by a learned potential and then loosely by DFT, which in a few left the potential's cell as it was.", "In our tests the cohesive energies of 22 transition metals missed by 0.4 eV per atom on average, and a compound carries its elements' errors in proportion.", "Without spin–orbit coupling, which lowers free atoms of Tl, Pb, Bi and Po, the cohesive energy is too high.", "A label such as O1 counts that element's sites, in the structure's order.", "Our list of phases has no other structure of this formula, so none was compared.", "Without spin–orbit coupling, the gap in r²SCAN of a compound of Pb, Bi or Po can be far wider than the real one, as it is in PbTe and Bi₂Te₃.", "With spin–orbit coupling a gap in r²SCAN is usually too narrow, so it needn't be nearer the real one than the gap without."], "values": {"formation_energy_eV_per_atom": -2.224, "energy_above_hull_meV_per_atom": 82, "cohesive_energy_eV_per_atom": 5.15, "band_gap_eV": 2.44, "gap_is_direct": false, "least_direct_gap_eV": 2.86, "density_g_per_cm3": 7.02, "volume_Å3_per_atom": 19.34, "magnetic_order": "none", "formation_energy_with_spin_orbit_eV_per_atom": -2.134, "band_gap_with_spin_orbit_eV": 2.04, "least_direct_gap_with_spin_orbit_eV": 2.32, "dimensions_of_bonding": 3, "is_polar": false, "nearest_neighbours_Å": {"Bi–O": 2.23, "Y–O": 2.25, "Y–Se": 2.9}, "neighbours": {"Y": "4 O (2 at 2.25, 1 at 2.29 and 1 at 2.33 Å) and 3 Se (1 at 2.90 and 2 at 3.10 Å) [1 more Se at 3.94 Å]", "Bi": "4 O (1 at 2.23 and 3 at 2.31 Å) and 3 Se (2 at 3.24 and 1 at 3.25 Å)", "O1": "1 Bi at 2.23 Å and 3 Y (2 at 2.25 and 1 at 2.29 Å)", "O2": "3 Bi at 2.31 Å and 1 Y at 2.33 Å", "Se": "3 Y (1 at 2.90 and 2 at 3.10 Å) and 3 Bi (2 at 3.24 and 1 at 3.25 Å)"}, "shortest_distances_of_other_pairs_Å": {"Y–Y": 3.54, "Y–Bi": 3.63, "Bi–Bi": 3.72}, "lowest_mixture_of_other_formulas": [{"formula": "Y2O3", "space_group": "Ia-3", "share_of_atoms": 0.5, "formation_energy_eV_per_atom": -3.871, "structure_is_from": "the Materials Project"}, {"formula": "Bi2Se3", "space_group": "R-3m", "share_of_atoms": 0.25, "formation_energy_eV_per_atom": -0.431, "structure_is_from": "the Materials Project"}, {"formula": "Bi2O2Se", "space_group": "I4/mmm", "share_of_atoms": 0.25, "formation_energy_eV_per_atom": -1.048, "structure_is_from": "the Materials Project"}], "energy_above_that_mixture_meV_per_atom": 82}, "structure": {"cell": {"a": 6.527, "b": 3.996, "c": 7.701, "beta": 105.68}, "sites": [["Y", "2e", 0.184, 0.25, 0.4258], ["Bi", "2e", 0.1883, 0.25, 0.9098], ["O", "2e", 0.9809, 0.25, 0.6267], ["O", "2e", 0.9965, 0.25, 0.1214], ["Se", "2e", 0.5572, 0.25, 0.2901]], "relaxed_in": "r²SCAN", "before_relaxation": {"source": "a calculated one from the Alexandria database", "space_group": "P2_1/m", "cell": {"a": 6.565, "b": 4.045, "c": 7.74, "beta": 105.69}, "sites": [["Y", "2e", 0.1826, 0.25, 0.4251], ["Bi", "2e", 0.1909, 0.25, 0.9112], ["O", "2e", 0.9787, 0.25, 0.6247], ["O", "2e", 0.9951, 0.25, 0.1219], ["Se", "2e", 0.5552, 0.25, 0.2866]]}}, "notes_on_the_results": {"notes": ["Through its 4 O and 3 Se, Y shares a face with 1 Bi, edges with 6 Y and 3 Bi, and corners with 6 Bi. Through its 4 O and 3 Se, Bi shares a face with 1 Y, edges with 3 Y and 6 Bi, and corners with 6 Y.", "The formation energy is relative to hcp Y (ferromagnetic in r²SCAN, unlike the real metal; the moments lower that metal by about 40 meV per Y atom), rhombohedral Bi, O₂ molecules and trigonal Se.", "No moments survive from a start with parallel spins.", "The band gap is indirect, from the zone-boundary point k = (0, 0, 0.5) to a point near k = (0.21, 0.37, 0.23). The least direct gap lies at a point near k = (0.21, 0.33, 0.23). Here k is in the reciprocal axes of the conventional cell."]}, "run_times": {"relaxation_and_ground_state": ["The learned potential PET-MAD, first guess at the structure, which DFT may not use (10 atoms): 13 s on 4 vCPUs (AMD EPYC).", "r²SCAN single point, 3 runs (10 atoms): from 7 s (32 k-points) to 15 s (200 k-points) on 4 vCPUs (AMD EPYC), summing to 33 s.", "r²SCAN relaxation (10 atoms, 50 k-points, 6 steps): 15 s on 4 vCPUs (AMD EPYC).", "r²SCAN single point with band energies (10 atoms, 50 k-points, bands at 121 k-points): 9 s on 16 vCPUs (AMD EPYC).", "r²SCAN single point with band energies, 2 runs (10 atoms, 50 k-points): 10 s (bands at 30 k-points) and 17 s (bands at 74 k-points) on 4 vCPUs (AMD EPYC).", "r²SCAN+SOC single point with band energies, 2 runs (10 atoms, 32 k-points): 8 s (with a search for the band edges over many further k-points) and 10 s (bands at 15 k-points) on 16 vCPUs (AMD EPYC).", "Together these used 13 vCPU-minutes."]}}